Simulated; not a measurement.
{"formula": "C16H14ClNO3S", "space_group": "P1", "property": "electric field gradients and quadrupole couplings", "method": {"name": "r²SCAN+rVV10", "program": "dft", "known_error": "In our tests on 74 crystals, 83 quadrupole couplings of various elements lay typically 10% from the measured ones, and within 25% four times in five, though small ones can be far off."}, "notes": ["The gradients are for atoms at rest. Vzz is the tensor's principal value of largest size. A coupling is the size of eQVzz/h, for the isotope's tabulated quadrupole moment Q (Stone, IAEA, INDC(NDS)-0833, 2021). A site's number counts its element's sites in the structure's order.", "Our tests had no ²H, and no ¹⁴N in a molecule. Where water or a CH₃, NH₃ or NH₄ group turns, a measured coupling is an average, and can be far smaller.", "The remaining notes are on the crystal's structure and ground state.", "In a crystal of molecules, the gap in r²SCAN+rVV10 was typically 35 to 45% narrower than by G₀W₀ in our tests."], "caution": "Some of these results are doubtful; see the notes after them.", "structure": {"cell": {"a": 3.968, "b": 7.446, "c": 12.333, "alpha": 97.1, "beta": 92.77, "gamma": 99.51}, "sites": [["C", "1a", 0, 0, 0], ["C", "1a", 0.0004, 0.2861, 0.3963], ["C", "1a", 0.2026, 0.1301, 0.5183], ["C", "1a", 0.1903, 0.2931, 0.5891], ["C", "1a", 0.3136, 0.9825, 0.5606], ["C", "1a", 0.2925, 0.3115, 0.6997], ["C", "1a", 0.4068, 1.0029, 0.6715], ["C", "1a", 0.4012, 0.1646, 0.7417], ["C", "1a", 0.4786, 0.8108, 0.2659], ["C", "1a", 0.6651, 0.5428, 0.1838], ["C", "1a", 0.7179, 0.4328, 0.0876], ["C", "1a", 0.7465, 0.4921, 0.2855], ["C", "1a", 0.844, 0.2688, 0.0943], ["C", "1a", 0.9147, 0.5357, 0.9255], ["C", "1a", 0.8838, 0.3322, 0.2912], ["C", "1a", 0.9272, 0.2186, 0.1958], ["H", "1a", 0.0161, 0.9454, 0.9149], ["H", "1a", 0.0284, 0.4163, 0.8978], ["H", "1a", 0.0339, 0.096, 0.2027], ["H", "1a", 0.1097, 0.6392, 0.9737], ["H", "1a", 0.2542, 0.0235, 0.0429], ["H", "1a", 0.3234, 0.856, 0.5081], ["H", "1a", 0.2865, 0.4377, 0.7528], ["H", "1a", 0.2914, 0.7353, 0.3134], ["H", "1a", 0.3749, 0.9245, 0.238], ["H", "1a", 0.4827, 0.1753, 0.8277], ["H", "1a", 0.7161, 0.8659, 0.3163], ["H", "1a", 0.7041, 0.5764, 0.3599], ["H", "1a", 0.8114, 0.5913, 0.8559], ["H", "1a", 0.8232, 0.9032, 0.0393], ["O", "1a", 0.5382, 0.6967, 0.1695], ["O", "1a", 0.6309, 0.4847, 0.9896], ["O", "1a", 0.8765, 0.1688, 0.997], ["N", "1a", 0.0979, 0.1314, 0.4109], ["S", "1a", 0.0385, 0.4485, 0.5149], ["Cl", "1a", 0.5342, 0.8179, 0.7264]], "relaxed_in": "r²SCAN+rVV10", "starting_structure": "a measured one from the Crystallography Open Database"}, "values": {"sites": {"C1": {"Vzz_1e21_V_per_m2": 4.63, "asymmetry": 0.08}, "C2": {"Vzz_1e21_V_per_m2": -2.65, "asymmetry": 0.23}, "C3": {"Vzz_1e21_V_per_m2": -2.02, "asymmetry": 0.72}, "C4": {"Vzz_1e21_V_per_m2": -2.37, "asymmetry": 0.15}, "C5": {"Vzz_1e21_V_per_m2": 1.99, "asymmetry": 0.02}, "C6": {"Vzz_1e21_V_per_m2": 2.44, "asymmetry": 0.2}, "C7": {"Vzz_1e21_V_per_m2": -3.46, "asymmetry": 0.86}, "C8": {"Vzz_1e21_V_per_m2": 2.32, "asymmetry": 0.33}, "C9": {"Vzz_1e21_V_per_m2": 4.64, "asymmetry": 0.06}, "C10": {"Vzz_1e21_V_per_m2": -3.13, "asymmetry": 0.26}, "C11": {"Vzz_1e21_V_per_m2": 2.44, "asymmetry": 0.88}, "C12": {"Vzz_1e21_V_per_m2": 1.22, "asymmetry": 0.19}, "C13": {"Vzz_1e21_V_per_m2": -3.17, "asymmetry": 0.29}, "C14": {"Vzz_1e21_V_per_m2": 4.71, "asymmetry": 0.08}, "C15": {"Vzz_1e21_V_per_m2": 1.91, "asymmetry": 0.77}, "C16": {"Vzz_1e21_V_per_m2": 1.47, "asymmetry": 0.25}, "H1": {"Vzz_1e21_V_per_m2": 2.77, "asymmetry": 0.09, "isotope": "2H", "quadrupole_coupling_size_MHz": 0.192, "highest_NQR_line_MHz": 0.148}, "H2": {"Vzz_1e21_V_per_m2": 2.74, "asymmetry": 0.1, "isotope": "2H", "quadrupole_coupling_size_MHz": 0.189, "highest_NQR_line_MHz": 0.146}, "H3": {"Vzz_1e21_V_per_m2": 2.99, "asymmetry": 0.08, "isotope": "2H", "quadrupole_coupling_size_MHz": 0.207, "highest_NQR_line_MHz": 0.159}, "H4": {"Vzz_1e21_V_per_m2": 2.7, "asymmetry": 0.1, "isotope": "2H", "quadrupole_coupling_size_MHz": 0.186, "highest_NQR_line_MHz": 0.144}, "H5": {"Vzz_1e21_V_per_m2": 2.7, "asymmetry": 0.08, "isotope": "2H", "quadrupole_coupling_size_MHz": 0.187, "highest_NQR_line_MHz": 0.144}, "H6": {"Vzz_1e21_V_per_m2": 2.92, "asymmetry": 0.07, "isotope": "2H", "quadrupole_coupling_size_MHz": 0.202, "highest_NQR_line_MHz": 0.155}, "H7": {"Vzz_1e21_V_per_m2": 2.93, "asymmetry": 0.06, "isotope": "2H", "quadrupole_coupling_size_MHz": 0.202, "highest_NQR_line_MHz": 0.155}, "H8": {"Vzz_1e21_V_per_m2": 2.7, "asymmetry": 0.08, "isotope": "2H", "quadrupole_coupling_size_MHz": 0.187, "highest_NQR_line_MHz": 0.143}, "H9": {"Vzz_1e21_V_per_m2": 2.85, "asymmetry": 0.08, "isotope": "2H", "quadrupole_coupling_size_MHz": 0.197, "highest_NQR_line_MHz": 0.152}, "H10": {"Vzz_1e21_V_per_m2": 2.8, "asymmetry": 0.07, "isotope": "2H", "quadrupole_coupling_size_MHz": 0.193, "highest_NQR_line_MHz": 0.148}, "H11": {"Vzz_1e21_V_per_m2": 2.6, "asymmetry": 0.08, "isotope": "2H", "quadrupole_coupling_size_MHz": 0.179, "highest_NQR_line_MHz": 0.138}, "H12": {"Vzz_1e21_V_per_m2": 2.91, "asymmetry": 0.11, "isotope": "2H", "quadrupole_coupling_size_MHz": 0.201, "highest_NQR_line_MHz": 0.157}, "H13": {"Vzz_1e21_V_per_m2": 2.81, "asymmetry": 0.09, "isotope": "2H", "quadrupole_coupling_size_MHz": 0.194, "highest_NQR_line_MHz": 0.15}, "H14": {"Vzz_1e21_V_per_m2": 2.6, "asymmetry": 0.09, "isotope": "2H", "quadrupole_coupling_size_MHz": 0.18, "highest_NQR_line_MHz": 0.139}, "O1": {"Vzz_1e21_V_per_m2": 17.4, "asymmetry": 0.68, "isotope": "17O", "quadrupole_coupling_size_MHz": 10.8, "highest_NQR_line_MHz": 3.01}, "O2": {"Vzz_1e21_V_per_m2": -19.3, "asymmetry": 0.94, "isotope": "17O", "quadrupole_coupling_size_MHz": 11.9, "highest_NQR_line_MHz": 3.19}, "O3": {"Vzz_1e21_V_per_m2": 17.6, "asymmetry": 0.69, "isotope": "17O", "quadrupole_coupling_size_MHz": 10.9, "highest_NQR_line_MHz": 3.03}, "N": {"Vzz_1e21_V_per_m2": -7.61, "asymmetry": 0.09, "isotope": "14N", "quadrupole_coupling_size_MHz": 3.76, "highest_NQR_line_MHz": 2.91}, "S": {"Vzz_1e21_V_per_m2": 16.4, "asymmetry": 0.78, "isotope": "33S", "quadrupole_coupling_size_MHz": 27.6, "highest_NQR_line_MHz": 15.1}, "Cl": {"Vzz_1e21_V_per_m2": 34.6, "asymmetry": 0.1, "Vzz_axis": "towards a neighbouring C", "isotope": "35Cl", "quadrupole_coupling_size_MHz": 68.4, "highest_NQR_line_MHz": 34.2}}}, "ground_state": {"method": "r²SCAN+rVV10", "program": "dft", "energy_above_hull_meV_per_atom": 275, "magnetic_order": "none"}, "notes_on_the_results": {"notes": ["By Löwdin's projections, Cl's p orbital along the axis of Vzz holds 1.28 electrons, and the two across it 1.94 each on average. These counts move charge from anions to cations, so they compare only between sites with like neighbours, and to about 0.03 electron. In our tests such counts followed large changes of a gradient, but not always those of about 10%.", "Where the asymmetry is near 1, Vzz's sign and axis say little.", "The remaining notes are on the crystal's structure and ground state.", "Its volume ends 7% smaller than in the measured structure from which it began. The calculation leaves out thermal and zero-point expansion."]}, "run_times": {"this_property": ["r²SCAN+rVV10 single point with electric field gradients (36 atoms, 112 k-points): 41 s on 16 vCPUs (Intel Xeon).", "r²SCAN+rVV10 single point (36 atoms, 112 k-points): 55 s on 16 vCPUs (Intel Xeon).", "Together these used 26 vCPU-minutes."]}}